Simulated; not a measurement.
{"formula": "CsTl2MnI8", "space_group": "P2/m", "property": "magnetic ordering temperature, exchange couplings and magnons", "method": {"name": "r²SCAN linear response, with a classical Monte Carlo", "program": "The DFT code and UppASD 6.0.2"}, "notes": ["These values belong to the calculated collinear order, which may well not be the real one, and another order would have others.", "The spins are turned slightly, with all the electrons free to relax, and the energy is mapped on E = −Σ J e·e over pairs of unit vectors, so a positive J favours parallel spins.", "The response leaves out the U with which the crystal was relaxed.", "The model leaves out anisotropy, which can hold a collinear order against a small gain.", "The Curie–Weiss temperature is much rougher than an ordering temperature, and can have the wrong sign where couplings compete.", "A coupling's neighbours are the number of such pairs that an atom of its first site has, on average.", "The values leave out spin–orbit coupling.", "The remaining notes are on the crystal's structure and ground state.", "r²SCAN+U+rVV10 can choose the wrong magnetic order, or give one to a crystal that really has none."], "caution": "Some of these results are doubtful; see the notes after them.", "values": {"curie_temperature_K": null, "mean_field_temperature_K": null, "curie_weiss_temperature_K": 32, "model_keeps_the_order": false, "magnon_bandwidth_meV": null, "mean_spins_with_what_they_induce_μB": {"Mn": 4.67}, "chief_couplings": [{"pair": "Mn–Mn", "distance_Å": 6.64, "neighbours": 2, "J_meV": -0.33}, {"pair": "Mn–Mn", "distance_Å": 6.86, "neighbours": 2, "J_meV": -1.35}, {"pair": "Mn–Mn", "distance_Å": 9.55, "neighbours": 4, "J_meV": -0.03}, {"pair": "Mn–Mn", "distance_Å": 10.45, "neighbours": 2, "J_meV": 0.73}, {"pair": "Mn–Mn", "distance_Å": 13.71, "neighbours": 2, "J_meV": 5.91}, {"pair": "Mn–Mn", "distance_Å": 20.57, "neighbours": 2, "J_meV": -2.78}]}, "structure": {"cell": {"a": 6.642, "b": 6.856, "c": 10.579, "beta": 109.42}, "sites": [["Cs", "1a", 0, 0, 0], ["Tl", "2n", 0.3315, 0.5, 0.6924], ["Mn", "1c", 0, 0, 0.5], ["I", "2m", 0.3584, 0, 0.7574], ["I", "2n", 0.2514, 0.5, 0.0015], ["I", "4o", 0.1973, 0.2585, 0.3676]], "relaxed_in": "r²SCAN+U+rVV10 (U = 1.7 eV on Mn)", "starting_structure": "a calculated one from the Alexandria database"}, "ground_state": {"method": "r²SCAN+U+rVV10", "program": "dft", "energy_above_hull_meV_per_atom": 80, "magnetic_order": "ferromagnetic", "kind_of_order_is_decided_in_this_method": false}, "notes_on_the_results": {"notes": ["An oxide or a halide without a gap is often a false metal, whose couplings can be far from the real crystal's.", "In this calculation it is a metal.", "All of one atom's couplings add up to: Mn +8.40 meV. The model fades them out between 12 and 24 Å, and each sum is of the faded ones, though the chief couplings are given whole.", "Cooled in UppASD, the model ends in another collinear order, 4.3 meV per spin below this order. That gain is 50.6% of the cooled state's energy. In that state the Mn–Mn pairs at 6.86 Å that are parallel in this order have a mean cosine of −1.00, and the Mn–Mn pairs at 20.57 Å that are parallel in this order have a mean cosine of −1.00.", "In a classical Monte Carlo (UppASD) the cooled state orders at 38 K, against 66 K in mean field. Since that state isn't the collinear order that was calculated, neither of its temperatures is given as a value. Couplings from small turns may not hold so far from the calculated order, so they suggest only that turning some spins would lower it. In one direction its order has next to no stiffness, since its layers or chains are hardly coupled or since couplings cancel, and a lone layer or chain of such spins never quite orders. So the Monte Carlo's figure is only an estimate: the temperature at which the order spreads across the finite sample that was simulated, or across one of its layers. Whether and where the real crystal orders would depend on its anisotropy and on quantum fluctuations, which are left out.", "The response is on a k-mesh of 216 points, with a smearing of 0.1 eV.", "A metal's distant couplings converge slowly. In our test on 142 metals of up to 16 atoms, by the force theorem, a k-mesh 1.5 times as fine, with the couplings faded out by 36 Å, changed the mean-field temperature by a median 1%. It changed those stiffnesses and magnon speeds that we would give as values by a median 3%, and one in ten by over 14%, and it reversed the order's stability against small turns in 9 of the metals.", "The remaining notes are on the crystal's structure and ground state.", "The crystal's relaxation moved far from the starting structure.", "The magnetic order is undecided, since the lowest states are too close to rank with confidence.", "The crystal comes out as a metal with its U, which suits insulators: a U favours moments, and an order of charges or orbitals that would open a gap can be missed."]}, "run_times": {"this_property": ["r²SCAN single point (12 atoms, 36 k-points, spin-polarised, light settings): 98 s on 4 vCPUs (Intel Xeon).", "r²SCAN single point with exchange couplings (12 atoms, 216 k-points, spin-polarised): 12 min on 16 vCPUs (Intel Xeon).", "UppASD, classical Heisenberg Monte Carlo temperature scan with the model's ground state (1 spin and 62 couplings per cell, supercells of some thousands of spins): 2.6 min on 2 vCPUs (AMD EPYC).", "Together these used 3.3 vCPU-hours."]}}